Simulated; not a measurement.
{"property": "XPS core-level shifts at a defect", "host": "bulk 2H-MoS₂", "formula": "MoS2", "space_group": "P6_3/mmc", "defect": "Re on a site of Mo next to an interstitial H", "symbol": "Re_Mo–H_i(0)", "charge": 0, "series": ["Core-level shifts of Re in bulk 2H-MoS₂", "Core-level shifts of the host's atoms around a guest on a site of Mo next to an interstitial H in bulk 2H-MoS₂"], "method": "Every value is calculated by DFT, and not measured, in the plane-wave PAW program VASP 6.6.1. The cell has 120 sites, on the measured lattice (Physical Review B 65, 0921051, 2002), with one mean-value k-point, a cutoff of 320 eV and the PAW files H, Mo_sv, Re_pv and S_GW. The start is the lowest state of this charge in an earlier search of many sites, shapes and spins, in r²SCAN and HSE06. Its relaxation is in the meta-GGA r²SCAN, as a closed shell. That state's bonds, charges and core levels are used to choose at most three atoms, within 5.5 Å of the defect. On that structure, r²SCAN, the screened hybrid HSE06 and the GGA PBEsol give each one's binding energy as the difference of two total energies (ΔSCF), without and with a whole core hole. Its electron leaves the cell, the valence electrons relax, and the atoms and the other core electrons are held. The hole has no spin, and there is no spin–orbit coupling. Such an energy holds a constant of the PAW file, so only its shift is given, from a reference in the same supercell. Our own code aligns each cell with the perfect one by its far atoms' core levels, and takes out the potential of a charged defect's images, as Kumagai and Oba's point charges (Phys. Rev. B 89, 195205) in the crystal's calculated static permittivity. Bader charges are from critic2, with the smooth valence density summed in the whole density's basins, so they can differ from all-electron ones. The warm-ups start from neutral atoms' density, which in a charged cell draws a harmless warning from VASP's mixer (BRMIX).", "definitions": "A positive shift is to a higher binding energy. It's that between two peaks of one sample, with one Fermi level, in the limit of few defects. A defect that moves the Fermi level also moves all the peaks together, which isn't counted. A charged defect's own potential is counted, with no screening by free carriers or by a nearby defect of the other sign. The initial-state part is from the Kohn–Sham core level in the ground state, and the screening part is the rest, which is negative where the electrons screen the hole better than at the reference. The final state is the one that an SCF with a closed shell reached, and there are no satellites, widths or intensities. Few atoms lie beside a dilute defect, so a shift doesn't show that its peak could be seen. A small v is a vacancy.", "lab_check": "This method missed its lab check, whose mark was a mean miss of 25%. On 36 shifts of a host's atom with one or two known bonds changed, r²SCAN's mean miss was 0.63 eV, or 56% of the measured shifts' mean size (59% in HSE06 and 52% in PBEsol). Of the 34 that were measured at 0.3 eV or more, it gave 33 the right sign and 1 almost no shift, but it gave the smaller shift of Si–H in silicon the wrong sign. All are lines of O, C, Si, Ge or As, so no metal's line was checked, and none was measured at a lone defect in a bulk crystal. They are of the same bond at a surface, at an interface or in a film, where its strain, screening and charge differ. Our shift was too large in 13 of the 14 where our defect was charged (mostly O–H), and too small in 15 of the 22 where it was neutral. On 6 shifts between two forms of a guest, mostly in heavily doped or implanted samples, r²SCAN's mean miss was 2.55 eV (89%), with every sign right. Most of that miss is from two shifts in SiO₂ between forms of opposite charge, which it made about 2.5 times too large.", "known_error": "In our tests in r²SCAN, a cell about twice as large moved 35 shifts at 16 charged defects by a mean 0.02 eV (1.5% of their mean size) and at most 0.08, and 12 shifts at 6 neutral ones by a mean 0.04 eV (6%) and at most 0.15, at a deep defect in silicon. A cutoff of 600 eV with harder PAW files for the light elements moved 20 shifts by a mean 0.01 eV (0.7%). Like atoms' core levels in the perfect cells differ by up to 0.04 eV, and mostly by under 0.01, so a shift of under 0.1 eV means little. Searching 61 defects again, with three times the random moves, found a lower state at 7 of their 183 stable charges (4%).", "notes": ["H has no core level.", "Re's PAW file holds its 5s shell frozen. It wasn't tested, but in our tests on gas molecules such files made Hf's, Ta's and Pt's 4f shifts 20, 16 and 3% larger than all-electron ΔSCF's in PySCF.", "In our tests on a few gas molecules, the frozen core of this PAW file for S made S 2p shifts about 6% larger than all-electron ΔSCF's in PySCF."], "lines": [{"line": "Re 4f", "atom": "Re1", "which": "the defect's own Re", "neighbours_in_r²SCAN": "6 S at 2.33 to 2.87 Å", "Bader_charge_in_r²SCAN_e": 0.82, "against": "the line of Re_Mo(+1) in the same crystal", "shift_eV": {"r²SCAN": -1.35, "PBEsol": -1.28}, "no_value": {"HSE06": "With the core hole, the electrons didn't pass our tests of convergence."}, "agreement_between_methods": "The two methods agree on the sign. They span 0.07 eV, or 5% of their mean size.", "parts_in_r²SCAN_eV": {"initial_state": -1.31, "screening": -0.04}, "alignment_and_images_included_in_r²SCAN_eV": -0.25, "reference_sites_in_r²SCAN": [{"neighbours": "6 S at 2.38 Å", "Bader_charge_e": 0.92}]}, {"line": "S 2p", "atom": "S3", "which": "an S that is bonded to H, and is on or near a site of its own, 1.4 Å from the nearest part of the defect", "neighbours_in_r²SCAN": "1 H at 1.39 Å, 2 Mo at 2.45 Å and 1 Re at 2.87 Å", "Bader_charge_in_r²SCAN_e": -0.36, "against": "the line of S in the perfect crystal", "shift_eV": {"r²SCAN": 0.37, "HSE06": 0.38, "PBEsol": 0.31}, "agreement_between_methods": "The three methods agree on the sign. They span 0.07 eV, or 20% of their mean size.", "parts_in_r²SCAN_eV": {"initial_state": 0.19, "screening": 0.18}, "alignment_and_images_included_in_r²SCAN_eV": -0.03, "reference_sites_in_r²SCAN": [{"neighbours": "3 Mo at 2.40 Å", "Bader_charge_e": -0.62}]}], "structure_in_r²SCAN": {"shape": "One Re lies on a 6-fold site of Mo, with 6 S at 2.33 to 2.87 Å. One H lies between the sites, with 1 S at 1.39 Å. Those two atoms are 4.26 Å apart.", "largest_force_eV_per_Å": 0.03, "triplet_above_the_closed_shell_at_this_structure_and_k_point_eV": 0.93, "nearest_and_most_shifted_atoms": {"columns": "atom, x, y and z (Å from the defect's middle), Bader charge (e), and initial-state shift (eV; Mo 3d, Re 4f and S 2p) from its own site in the perfect crystal, or for one of the defect's own atoms from its reference", "rows": ["Re1 1.398 0.808 -1.388 +0.82 -1.31", "H2 -1.398 -0.808 1.388 -0.02 –", "S3 -0.417 -0.240 0.575 -0.36 +0.19", "S4 -0.242 -0.140 -2.740 -0.60 +0.18", "S5 1.334 2.643 -2.836 -0.56 +0.11", "S6 2.953 -0.168 -2.838 -0.56 +0.11", "S7 2.855 -0.108 0.261 -0.58 +0.12", "S8 1.334 2.526 0.263 -0.59 +0.12", "S9 -1.852 -2.917 0.336 -0.62 +0.04", "S10 -3.457 -0.145 0.333 -0.62 +0.04", "S11 -1.831 0.782 3.414 -0.63 +0.02", "S12 -0.236 -1.980 3.414 -0.63 +0.02", "Mo13 -0.256 -1.956 -1.168 +1.23 -0.02", "Mo14 -1.823 0.756 -1.169 +1.23 -0.02", "S15 -3.408 -1.970 3.400 -0.63 +0.01", "Mo16 4.505 0.768 -1.262 +1.25 -0.01"]}, "references": {"Re_Mo(+1)": "One Re lies on a 6-fold site of Mo, with 6 S at 2.38 Å."}, "primitive_cell_Å": ["3.1690 0.0000 0.0000", "-1.5845 2.7444 0.0000", "0.0000 0.0000 12.3240"], "supercell_matrix": [[4, 0, 0], [0, -1, -1], [3, 5, 0]], "nearest_image_Å": 12.7}, "run_times": ["r²SCAN relaxation in VASP, with core levels and a triplet's single point, 2 runs (120 to 121 atoms): 598 to 980 s each on 16 vCPUs (AMD EPYC).", "r²SCAN relaxation of the perfect cell in VASP, with core levels (120 atoms): 196 s on 16 vCPUs (AMD EPYC).", "r²SCAN single point in VASP, and its Bader charges in critic2, 3 runs (120 to 121 atoms): 137 to 350 s each on 16 vCPUs (AMD EPYC, Intel Xeon).", "r²SCAN single points without a core hole and with each, in VASP, from a semilocal warm-up, 3 runs (120 to 121 atoms): 325 to 751 s each on 16 vCPUs (AMD EPYC, Intel Xeon).", "HSE06 single point without a core hole, in VASP, from a semilocal warm-up, 3 runs (120 to 121 atoms): 1,097 to 10,075 s each on 16 vCPUs (AMD EPYC, Intel Xeon).", "HSE06 single point with a core hole, in VASP, from a semilocal warm-up, 4 runs (120 to 121 atoms): 1,079 to 13,767 s each on 16 vCPUs (AMD EPYC).", "PBEsol single points without a core hole and with each, in VASP, from a semilocal warm-up, 3 runs (120 to 121 atoms): 154 to 674 s each on 16 vCPUs (AMD EPYC, Intel Xeon).", "PBEsol single point without a core hole, in VASP, from a semilocal warm-up (120 atoms): 152 s on 16 vCPUs (AMD EPYC)."]}